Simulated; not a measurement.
{"formula": "Bi14O16(SeO4)5", "space_group": "C2", "property": "refractive index and optical absorption", "method": {"name": "r²SCAN with spin–orbit coupling, by independent particles, with the shift that would give HSE06's gap without the coupling, and without excitons, local fields or phonons", "program": "dft", "known_error": "In our tests it missed 15 measured gaps of compounds of Tl, Pb or Bi by 0.4 eV on average, mostly too low, and eight refractive indices were 4% too high."}, "notes": ["Each transition is smeared by 0.1 eV, which limits how well an onset is placed.", "The remaining notes are on the crystal's structure and ground state.", "With spin–orbit coupling a gap in r²SCAN is usually too narrow, so it needn't be nearer the real one than the gap without."], "caution": "The crystal's structure or ground state is in some doubt; see the notes after the results.", "values": {"refractive_index_at_long_wavelengths": 2.22, "electronic_permittivity": 4.94, "refractive_index_at_589_nm": 2.31, "refractive_index_at_589_nm_by_polarisation": {"perpendicular to the ab plane": 2.25, "along b": 2.32, "along a": 2.35}, "birefringence_at_long_wavelengths": 0.08, "birefringence_at_589_nm": 0.097, "abbe_number": 19, "onset_of_direct_absorption_at_1_per_μm_eV": 3.77, "onset_above_band_gap_eV": 0.3, "onset_of_direct_absorption_at_10_per_μm_eV": 4.22, "direct_absorption_at_589_nm_per_μm": 0, "efficiency_of_an_ideal_solar_cell_0.5_μm_thick_by_direct_absorption_percent": 0.5}, "structure": {"cell": {"a": 35.095, "b": 5.72, "c": 8.316, "beta": 101.44}, "sites": [["Bi", "4c", 0.0262, 0.0028, 0.3217], ["Bi", "4c", 0.0513, 0.499, 0.6129], ["Bi", "4c", 0.1021, 0.4945, 0.2621], ["Bi", "4c", 0.1314, 0.9895, 0.5538], ["Bi", "4c", 0.1788, 0.0031, 0.2172], ["Bi", "4c", 0.2107, 0.5707, 0.5323], ["Bi", "4c", 0.2441, 0, 0.8178], ["Se", "2a", 0, 0.4949, 0], ["Se", "4c", 0.0796, 0.0038, 0.938], ["Se", "4c", 0.1682, 0.5238, 0.893], ["O", "2b", 0, 0.2317, 0.5], ["O", "2b", 0, 0.7249, 0.5], ["O", "4c", 0.0132, 0.3366, 0.8538], ["O", "4c", 0.0356, 0.6575, 0.1016], ["O", "4c", 0.0443, 0.8658, 0.8116], ["O", "4c", 0.0669, 0.1319, 0.0991], ["O", "4c", 0.0732, 0.2731, 0.4307], ["O", "4c", 0.0778, 0.7592, 0.4444], ["O", "4c", 0.0967, 0.1939, 0.823], ["O", "4c", 0.1139, 0.8183, 0.0203], ["O", "4c", 0.1344, 0.5819, 0.7304], ["O", "4c", 0.1479, 0.2227, 0.3695], ["O", "4c", 0.1519, 0.7395, 0.3828], ["O", "4c", 0.1575, 0.4089, 0.0602], ["O", "4c", 0.1938, 0.7643, 0.9525], ["O", "4c", 0.1997, 0.9244, 0.6181], ["O", "4c", 0.1992, 0.3426, 0.8296], ["O", "4c", 0.2295, 0.7376, 0.3308], ["O", "4c", 0.232, 0.2197, 0.3066]], "relaxed_in": "r²SCAN", "starting_structure": "a guess, made by putting other elements into another crystal's structure, and relaxing or resizing it with learned potentials"}, "ground_state": {"method": "r²SCAN", "program": "dft", "energy_above_hull_meV_per_atom": 0, "magnetic_order": "none"}, "notes_on_the_results": {"notes": ["Every transition is moved up by 0.80 eV, which without the coupling would make the least direct gap 3.87 eV, as in HSE06. The coupling narrows r²SCAN's least direct gap by 0.40 eV, to 2.67 eV, which the shift makes 3.47 eV. It narrows r²SCAN's band gap by 0.39 eV, and the same change turns the 3.86 eV in HSE06 into 3.47 eV.", "Some polarisation reaches 1 per μm at 3.67 eV, and at 3.91 eV all of them do, a spread of 0.24 eV. The first polarisation lies at 30° from c and the last along b, 90° apart.", "Up to 10 eV, the mean ε₂, smoothed, has a peak of 6.5 at 5.5 eV.", "Without the coupling, by the same functional and shift, absorption would reach 1 per μm at 4.14 eV, which is 0.28 eV above its band gap of 3.86 eV; the spread between polarisations would be 0.31 eV; the index at 589 nm would be 2.24; the Abbe number would be 24.1; a film's efficiency would be 0.0%.", "The remaining notes are on the crystal's structure and ground state.", "The ground state's band edges weren't searched for again with spin–orbit coupling, so its gap with that may be too wide.", "Without spin–orbit coupling, a wide gap in r²SCAN of an oxide of Bi is typically within about 10% of the measured edge of absorption."]}, "run_times": {"this_property": ["r²SCAN single point (55 atoms, 60 k-points): 39 s on 16 vCPUs (AMD EPYC).", "HSE06 single point with band energies (55 atoms, 15 k-points, bands at 7 k-points): 2.7 min on 32 vCPUs (AMD EPYC).", "r²SCAN+SOC single point with band energies (55 atoms, 15 k-points, with a search for the band edges over many further k-points): 1.9 min on 16 vCPUs (AMD EPYC).", "r²SCAN+SOC single point with independent-particle optics (55 atoms, 15 k-points, 120-point k-mesh for the optics, 342 empty bands): 1.8 h on 32 vCPUs (AMD EPYC).", "r²SCAN single point with independent-particle optics, 2 runs (55 atoms, 171 empty bands): 15 min (15 k-points, 120-point k-mesh for the optics) and 32 min (25 k-points) on 16 vCPUs (AMD EPYC).", "Together these used 73 vCPU-hours."]}}